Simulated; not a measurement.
{"formula": "RhPt3Cu2", "space_group": "P4/mmm", "property": "magnetocrystalline anisotropy and orbital moments", "method": {"name": "r²SCAN with spin–orbit coupling, in the projected form, by second variation, summed by tetrahedra", "program": "dft", "known_error": "On 20 ferromagnetic metals in our tests, given their measured structures and orders, it had the measured easy direction for 16 and the anisotropy constant within a factor of two for 10, but another order can reverse its sign. r²SCAN has no unique form for spins that can tilt. On 60 random magnets with small cells, in the DFT code but with smearing, older PAW data and coarser k-meshes, the spin–orbit part in its multicollinear form, which we trust less, differed from the projected form's by a median of 21%, and had the other sign for 6. In the projected form, second variation came within 10% of self-consistent runs for 56 of the 58 of those that had both."}, "notes": ["The anisotropy field is 2K/M, the magnetic hardness is √(K/μ₀M²), and the bound on the energy product is for a coercivity as large as that field.", "The anisotropy is for 0 K, and includes the dipolar energy. We haven't tested the orbital moments against measurements.", "An element's sites are numbered as they come in the structure.", "The remaining notes are on the crystal's structure and ground state.", "The magnetic orders were compared without spin–orbit coupling, which is strong on Rh, and can change which is lowest.", "r²SCAN can give a metal moments that are too large, or that the real one lacks, and can choose the wrong order."], "caution": "Some of these results are doubtful; see the notes after them.", "structure": {"cell": {"a": 2.743, "c": 11.059}, "sites": [["Rh", "1a", 0, 0, 0], ["Pt", "1d", 0.5, 0.5, 0.5], ["Pt", "2h", 0.5, 0.5, 0.1752], ["Cu", "2g", 0, 0, 0.3386]], "relaxed_in": "r²SCAN", "starting_structure": "a calculated one from the Alexandria database"}, "values": {"anisotropy_constant_MJ_per_m3": 0.9, "anisotropy_energy_meV_per_magnetic_atom": 0.47, "easy_axis": "c", "direction_is_clear_of_the_k_point_error": true, "anisotropy_field_T": 9.6, "magnetic_hardness_parameter": 4.51, "bound_on_the_energy_product_kJ_per_m3": 11, "spin_magnetisation_T": 0.24, "orbital_moments_μB": {"spins along c": {"Rh": 0.05, "Pt1": 0.009, "Pt2": 0.068, "Cu": -0.007}, "spins along [110]": {"Rh": 0.02, "Pt1": 0.019, "Pt2": 0.088, "Cu": -0.008}}}, "ground_state": {"method": "r²SCAN", "program": "dft", "energy_above_hull_meV_per_atom": 26, "magnetic_order": "ferromagnetic"}, "notes_on_the_results": {"notes": ["Spin–orbit coupling is added to the collinear state by second variation. In r²SCAN the spin moments within atomic spheres are Rh 0.96, Pt1 0.06, Pt2 0.31, Cu 0.05 μB. The magnetic atoms are taken to be those of Rh.", "The easy axis is c. Spins at right angles to it, along [110], cost 0.47 meV per magnetic atom more, so K = 0.90 MJ/m³, to within about 0.16 from the k-points and how they are summed.", "In meV per magnetic atom, the energy along [110] less that along c is made of +0.353 from spin–orbit coupling in second variation with smearing, +0.126 from removing the smearing and −0.010 from the dipolar fields between the atoms (without a sample's shape). Half the change in each element's spin–orbit energy is Rh −0.592, Pt +1.234, Cu +0.046. That splits what two elements cause together equally between them, and would add up to the first part if second order were exact. Here the shares add up to +0.688, which is far from it, so they are at best a rough guide to which element causes the anisotropy.", "Orbital moments are means over a site's atoms, projected on orthogonalised (Löwdin) atomic orbitals, in second variation, and positive where parallel to the atom's spin.", "The elements' parts nearly cancel, so second variation may be far off a self-consistent result.", "The dipolar part is summed over the spin density of the run without spin–orbit coupling. It leaves out each atom's field on itself, taking an atom to be all the points that lie nearest to it.", "In its projected form, r²SCAN sees the spin density only along the direction that is being tested, so a tilt of the spins away from that direction has no exchange field.", "By the DFT code's own check, second variation's spin–orbit part may be off even in sign, through terms of higher order in the coupling or too coarse a k-mesh.", "The finest k-mesh has 17,496 points. The directions' energies are summed on it by tetrahedra, which have no smearing but converge more slowly with the k-mesh. The density, the spin and orbital moments and the elements' shares have a Gaussian smearing of 0.1 eV. The PAW data and the cutoff, of 627 eV, are the defaults of the DFT code."]}, "run_times": {"this_property": ["r²SCAN single point (6 atoms, 648 k-points, spin-polarised): 54 s on 4 vCPUs (Intel Xeon).", "NumPy and SciPy, dipolar sum over the spin density: 7 s on 4 vCPUs (Intel Xeon).", "r²SCAN single point with force-theorem magnetic anisotropy, continued from the converged state, 2 runs (6 atoms, 648 k-points, spin-polarised): 9.7 min (5,184-point k-mesh for the non-self-consistent bands) and 20 min (17,496-point k-mesh for the non-self-consistent bands) on 4 vCPUs (Intel Xeon).", "Together these used 2.0 vCPU-hours."]}}